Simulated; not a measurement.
{"material": "amorphous Si₂N₂O", "defect": "interstitial C", "method": "These results are calculated by density functional theory, in the hybrid HSE06 unless a key names another functional. The film is modelled by 6 periodic cells, with no surface, which were chosen from 32 for a low energy, a wide gap and few dangling bonds. First the learned potential PET-MAD-S 1.6 quenched 1 from the melt at about 60 K/ps, with springs to keep hot anions from pairing; learned NEP potentials quenched 5 from the melt at about 4 K/ps and a chosen density, with springs against gas molecules, and the learned PET-MAD-S 1.6 annealed those. r²SCAN then aged each by keeping whichever of over 100 local disturbances lowered it, and r²SCAN+rVV10 relaxed it to zero stress. Plain r²SCAN then relaxed its atoms once more. Each site is a random hollow of a cell. The film only relaxes about the defect, and isn't melted or annealed with it, so an impurity that was there during growth may be bonded otherwise. The search can move the defect by a bond or more, and to another place at each charge. Our plane-wave PAW DFT code relaxed each charge at fixed volume and spin, first in r²SCAN (500 eV) from distorted starts and from the neighbouring charges' structures, and then in HSE06 (450 eV) from the best of those, at the k-point (¼, ¼, ¼), with Γ too for the band edges. Spin–orbit coupling and zero-point motion are left out. Charged cells have Kumagai and Oba's correction, and vertical levels that of Gake et al., both in our own code, with the film's dielectric constants from perturbation theory in r²SCAN, at Γ in one to three of its cells.", "known_error": "In our tests, mostly on vacancies, H and main-group guests in oxides and nitrides, a site's thermodynamic level in HSE06 moved by 0.05 eV in VASP at the same structures (root mean square), by 0.2 in a cell four times as large, and by 0.2 with 60% more starts, which moved a mean of six sites by 0.1. Most hardly moved, and a few by 1 eV or more. Those starts moved HSE06's vertical levels by 0.4 eV, and formation energies in both HSE06 and r²SCAN by 0.2, apart from two sites in Si₃N₄. Where we compared them, HSE06's gaps of such cells lay from about 1.5 eV under measured ones (SiO₂ and AlN) to about 1 over (Nb₂O₅), so whether a level near an edge is in a real film's gap isn't settled.", "check_against_measurements": "We found no measured level of an identified defect in an amorphous nitride. In HSE06, eleven vertical levels in amorphous oxides were 0.9 eV from measured absorption, photoemission and detrapping energies (root mean square), which misses our bar of 0.6, though an absorption also has the attraction that these leave out. The error in a change was 1.2 eV, against 2.1 for predicting none. HSE06's thermodynamic levels in two silicate glasses failed against redox potentials in melts: under 80% of pairs were in order, and changes were worse than predicting none. A melt compensates each charge and these cells don't, and the errors follow the defect's charge, by about 1 eV for each unit.", "definitions": "A level is the Fermi level at which two relaxed charges are equal in energy, whatever barrier lies between them. A vertical level keeps the atoms of its first charge, and has no attraction between electron and hole. Each method's edges are its own highest filled and lowest empty levels of the same cell with nothing added. They can be tail states, and they and the film's own traps can lie on the miscoordinated atoms that a fast quench leaves. U is the level at which a charge gains an electron less that at which it loses one. It is given only at sites where every carrier is on or beside the defect, and the spin on the C changes in both steps with no bond between anions made or broken, so its mean needn't be the difference of the mean levels. A carrier counts as spread if under about half of it lies in a sphere of 15 atoms' volume. So small a cell can't hold a shallow, hydrogen-like state. A state with no unpaired electron is spin-restricted. Each method has its own state of each charge, which is the lowest that it found, except that one with a spread carrier has to be 0.7 eV lower to count, and one with a carrier trapped elsewhere 0.5 eV. Charges that weren't tried can be lower, as the film itself can trap further carriers. A bond is any contact within 0.45 Å of the covalent radii's sum that no third atom bridges at over 80°. Formation energies have the Fermi level at the method's own valence edge, and exchange atoms with graphite. They leave out what the glass itself gained, where undoing the defect shows a gain. If the C held all the change, its formal valence would be the charge. An atom's spin or share is that in its Voronoi cell.", "charges_tried": ["+2", "+1", "0", "−1", "−2"], "charges_left_out_as_too_large_for_the_cell": ["+4", "+3", "−3", "−4"], "site": "5 of 6", "place_angstrom": [10.71, 5.59, 8.7], "the_host_cells_atoms_by_number_of_bonds_in_r2scan": {"N": {"2": 1, "3": 41, "4": 2}, "O": {"2": 22}, "Si": {"4": 43, "5": 1}}, "structure_before_relaxing_made_from_the_r2scan_host": {"lattice_angstrom": [[11.337, 0.254, -0.166], [0.25, 10.984, -0.148], [-0.163, -0.148, 10.613]], "positions_angstrom": {"N1": [8.77, 9.13, 2.86], "N2": [8.17, 6.69, 4.06], "N3": [2.21, 6.44, 2.21], "N4": [10.74, 3.15, 1.56], "N5": [10.92, 9.67, 0.27], "N6": [0.51, 2.91, 10.1], "N7": [9.17, 7.46, 9.51], "N8": [11.46, 5.09, 3.51], "N9": [9.17, 4.62, 10.14], "N10": [5.64, 9.97, 2.73], "N11": [2.77, 4.83, 10.33], "N12": [8.68, 7.69, 6.68], "N13": [3.48, 1.18, 2.65], "N14": [6.34, 8.63, 5.38], "N15": [10.79, 10.63, 2.88], "N16": [7.32, 0.22, 6.13], "N17": [9.13, 4.55, 5.44], "N18": [8.39, 0.29, 0.86], "N19": [7.36, 4.24, 8.06], "N20": [2.13, 9.41, 2.17], "N21": [6.39, 2.25, 1.66], "N22": [6.63, 4.73, 0.22], "N23": [3.69, 10.61, 0.24], "N24": [2.83, 3.4, 8.26], "N25": [6.66, 5.74, 5.85], "N26": [4.66, 9.15, 8.93], "N27": [-0.02, 8.02, 7.86], "N28": [7.24, 9.33, 8.19], "N29": [7.6, 2.59, 5.81], "N30": [10.2, 1.32, 5.37], "N31": [10.31, 1.21, 9.96], "N32": [4.44, 4.2, 2.03], "N33": [9.78, 2.94, 7.61], "N34": [3.45, 2.3, 0.21], "N35": [5.73, 0.41, 10.11], "N36": [-0.3, 5.66, 1.09], "N37": [4.19, 8.08, 0.94], "N38": [4.15, 10.43, 4.59], "N39": [1.0, 0.55, 1.45], "N40": [5.65, 1.64, 4.31], "N41": [7.08, 4.03, 3.27], "N42": [8.21, 1.09, 3.54], "N43": [3.41, 0.74, 8.56], "N44": [2.04, 3.66, 2.07], "O45": [8.64, 6.83, 1.38], "O46": [0.62, 1.98, 3.82], "O47": [2.84, 9.79, 6.75], "O48": [6.75, 6.8, 8.35], "O49": [4.02, 7.91, 3.65], "O50": [6.67, 9.06, 0.22], "O51": [5.06, 2.29, 6.97], "O52": [0.52, 1.46, 7.72], "O53": [2.27, 8.54, 9.3], "O54": [2.73, 1.44, 6.12], "O55": [5.36, 10.58, 6.89], "O56": [0.43, 7.13, 10.02], "O57": [11.25, 7.84, 2.88], "O58": [0.29, 3.57, 5.98], "O59": [11.05, 6.5, 5.73], "O60": [10.46, 8.98, 5.14], "O61": [1.41, 10.69, 4.75], "O62": [4.72, 5.31, 7.98], "O63": [9.66, 9.9, 8.8], "O64": [2.25, 6.2, 8.05], "O65": [7.69, 2.3, 9.94], "O66": [6.42, 7.59, 2.35], "Si67": [3.5, 2.73, 1.89], "Si68": [10.39, 7.86, 6.36], "Si69": [8.01, 7.57, 2.63], "Si70": [0.58, 3.35, 2.93], "Si71": [7.11, 1.43, 0.35], "Si72": [10.76, 5.04, 5.11], "Si73": [2.3, 3.22, 9.9], "Si74": [8.93, 10.81, 2.35], "Si75": [6.29, 5.47, 7.53], "Si76": [9.74, 10.73, 10.17], "Si77": [7.59, 3.95, 9.79], "Si78": [2.58, -0.01, 1.77], "Si79": [4.69, 0.44, 3.59], "Si80": [3.08, 7.94, 2.29], "Si81": [6.16, 4.05, 1.64], "Si82": [10.33, 8.99, 3.55], "Si83": [6.17, 1.63, 5.98], "Si84": [8.44, 3.68, 6.85], "Si85": [0.15, 1.75, 0.7], "Si86": [1.32, 7.36, 8.69], "Si87": [10.75, 4.36, 0.34], "Si88": [8.49, 1.17, 5.27], "Si89": [0.49, 6.15, 2.53], "Si90": [9.52, 6.41, 0.11], "Si91": [6.78, 9.85, 6.6], "Si92": [10.94, 2.48, 6.42], "Si93": [6.19, 9.74, 9.46], "Si94": [2.82, 10.85, 5.51], "Si95": [10.83, 2.22, 8.73], "Si96": [7.42, 7.27, 5.51], "Si97": [6.92, 2.29, 3.3], "Si98": [4.01, 0.77, 10.15], "Si99": [7.69, 5.04, 4.53], "Si100": [-0.05, 0.58, 4.32], "Si101": [3.54, 8.89, 10.19], "Si102": [3.5, 2.04, 7.45], "Si103": [8.02, 7.8, 8.29], "Si104": [5.09, 9.05, 4.19], "Si105": [0.59, 9.96, 1.65], "Si106": [10.56, 8.5, 9.36], "Si107": [3.0, 5.06, 1.48], "Si108": [4.04, 10.19, 7.76], "Si109": [3.27, 5.05, 8.63], "Si110": [5.71, 8.76, 1.49], "C111": [10.71, 5.59, 8.7]}}, "gap_in_hse06_ev": 4.71, "gap_in_r2scan_ev": 3.81, "levels": [{"charges": "+2/+1", "above_valence_edge_in_hse06_ev": 1.4, "below_conduction_edge_in_hse06_ev": 3.31, "above_valence_edge_in_r2scan_ev": 0.77}, {"charges": "+1/0", "above_valence_edge_in_hse06_ev": 1.46, "below_conduction_edge_in_hse06_ev": 3.25, "above_valence_edge_in_r2scan_ev": 1.0}, {"charges": "0/−1", "above_valence_edge_in_hse06_ev": 2.57, "below_conduction_edge_in_hse06_ev": 2.14, "above_valence_edge_in_r2scan_ev": 1.79}, {"charges": "−1/−2", "above_valence_edge_in_hse06_ev": 3.04, "below_conduction_edge_in_hse06_ev": 1.67, "above_valence_edge_in_r2scan_ev": 2.47}], "vertical_levels": [{"from_charge": "+2", "to_charge": "+1", "above_valence_edge_in_hse06_ev": 2.76, "below_conduction_edge_in_hse06_ev": 1.95}, {"from_charge": "+1", "to_charge": "+2", "above_valence_edge_in_hse06_ev": 0.2, "below_conduction_edge_in_hse06_ev": 4.51}, {"from_charge": "+1", "to_charge": "0", "above_valence_edge_in_hse06_ev": 4.18, "below_conduction_edge_in_hse06_ev": 0.53}, {"from_charge": "0", "to_charge": "+1", "above_valence_edge_in_hse06_ev": -0.3, "below_conduction_edge_in_hse06_ev": 5.01, "notes_on_hse06": ["Here it lies within the valence band."]}, {"from_charge": "0", "to_charge": "−1", "above_valence_edge_in_hse06_ev": 4.27, "below_conduction_edge_in_hse06_ev": 0.44}, {"from_charge": "−1", "to_charge": "0", "above_valence_edge_in_hse06_ev": 0.51, "below_conduction_edge_in_hse06_ev": 4.2}, {"from_charge": "−1", "to_charge": "−2", "above_valence_edge_in_hse06_ev": 4.28, "below_conduction_edge_in_hse06_ev": 0.44}, {"from_charge": "−2", "to_charge": "−1", "above_valence_edge_in_hse06_ev": 1.61, "below_conduction_edge_in_hse06_ev": 3.1}], "u_by_charge_in_hse06_ev": {"+1": 0.06, "0": 1.11, "−1": 0.47}, "states_in_hse06": [{"charge": "+2", "unpaired_electrons": 0, "carriers": "on or beside the defect", "lowest_of_the_charges_tried_at_fermi_levels": "below 1.40 eV", "formation_energy_in_r2scan_ev": 0.97, "correction_included_in_hse06_ev": 1.24, "bonds_of_the_added_C": "N at 1.15, Si at 1.89 Å", "unpaired_electrons_tried_in_either_method": [0, 2], "starts": {"HSE06": 1, "r²SCAN": 36}, "largest_force_ev_per_angstrom": 0.03, "relaxed_positions_of_atoms_that_moved_over_0.15_angstrom": {"N19": [7.41, 4.2, 7.85], "N21": [6.45, 2.35, 1.76], "N22": [6.29, 5.19, 0.87], "N32": [4.27, 4.13, 2.19], "N41": [7.01, 4.04, 3.45], "O48": [6.84, 6.7, 8.43], "O65": [7.6, 2.43, 9.99], "Si67": [3.35, 2.67, 1.93], "Si77": [7.89, 3.9, 9.43], "Si81": [5.94, 3.98, 2.12], "Si84": [8.49, 3.61, 6.68], "Si97": [6.99, 2.24, 3.46], "C111": [6.62, 4.84, 10.47]}}, {"charge": "+1", "unpaired_electrons": 1, "carriers": "on or beside the defect", "lowest_of_the_charges_tried_at_fermi_levels": "above 1.40 eV and below 1.46 eV", "formation_energy_in_r2scan_ev": 1.74, "correction_included_in_hse06_ev": 0.34, "bonds_of_the_added_C": "N at 1.21, Si at 1.81 Å", "atoms_with_most_spin": [{"atom": "C111", "spin": 0.51}, {"atom": "N22", "spin": 0.23, "from_the_added_atom_angstrom": 1.2, "bonds": "C at 1.21, Si at 1.72 Å"}, {"atom": "Si81", "spin": 0.1, "from_the_added_atom_angstrom": 1.8, "bonds": "N at 1.71, N at 1.73, N at 1.78, C at 1.81 Å"}], "other_minima": [{"uncorrected_energy_over_this_in_hse06_ev": 0.05, "unpaired_electrons": 1}], "unpaired_electrons_tried_in_either_method": [1], "starts": {"HSE06": 2, "r²SCAN": 40}, "largest_force_ev_per_angstrom": 0.014, "relaxed_positions_of_atoms_that_moved_over_0.15_angstrom": {"N19": [7.41, 4.25, 7.89], "N22": [6.74, 5.16, -0.36], "N32": [4.29, 4.11, 2.21], "N41": [7.03, 4.0, 3.43], "O65": [7.58, 2.43, 10.0], "Si67": [3.37, 2.67, 1.93], "Si77": [7.74, 3.97, 9.54], "Si81": [5.99, 4.01, 2.05], "C111": [6.08, 5.1, 11.36]}}, {"charge": "0", "unpaired_electrons": 0, "carriers": "on or beside the defect", "lowest_of_the_charges_tried_at_fermi_levels": "above 1.46 eV and below 2.57 eV", "formation_energy_in_r2scan_ev": 2.74, "bonds_of_the_added_C": "N at 1.26, Si at 1.84, Si at 1.93 Å", "unpaired_electrons_tried_in_either_method": [0, 2], "starts": {"HSE06": 1, "r²SCAN": 42}, "largest_force_ev_per_angstrom": 0.036, "relaxed_positions_of_atoms_that_moved_over_0.15_angstrom": {"N1": [8.72, 9.29, 3.07], "N6": [0.7, 2.88, 10.19], "N9": [9.75, 3.91, 9.52], "N19": [7.41, 4.21, 7.88], "N22": [7.02, 5.24, 1.03], "N29": [7.53, 2.55, 5.59], "N33": [9.53, 2.65, 7.38], "N36": [-0.53, 5.63, 1.04], "N41": [6.98, 4.06, 3.42], "O45": [8.83, 7.39, 1.47], "O52": [0.46, 1.75, 7.86], "O65": [7.52, 2.34, 9.91], "Si69": [7.98, 7.75, 2.73], "Si77": [8.04, 3.8, 9.43], "Si81": [6.14, 4.09, 1.9], "Si84": [8.4, 3.6, 6.62], "Si87": [10.91, 4.33, 0.23], "Si90": [9.28, 6.55, 0.2], "Si95": [10.59, 2.52, 8.78], "Si97": [6.96, 2.31, 3.45], "C111": [7.71, 5.1, 10.7]}}, {"charge": "−1", "unpaired_electrons": 1, "carriers": "on or beside the defect", "lowest_of_the_charges_tried_at_fermi_levels": "above 2.57 eV and below 3.04 eV", "formation_energy_in_r2scan_ev": 4.54, "correction_included_in_hse06_ev": 0.22, "bonds_of_the_added_C": "N at 1.44, Si at 1.77, Si at 1.80 Å", "atoms_with_most_spin": [{"atom": "C111", "spin": 0.68}], "unpaired_electrons_tried_in_either_method": [1, 3], "starts": {"HSE06": 1, "r²SCAN": 39}, "largest_force_ev_per_angstrom": 0.023, "relaxed_positions_of_atoms_that_moved_over_0.15_angstrom": {"N6": [-0.01, 3.43, 9.69], "N9": [8.92, 4.72, 10.21], "N11": [2.99, 4.85, 10.36], "N22": [6.42, 4.68, 0.16], "N24": [3.1, 3.44, 8.28], "N29": [7.56, 2.59, 5.66], "N33": [9.58, 2.8, 7.49], "N34": [3.86, 2.33, 0.3], "N36": [-0.46, 5.68, 1.1], "O45": [8.5, 6.95, 1.34], "O62": [4.72, 5.5, 7.9], "Si73": [2.73, 3.18, 9.94], "Si87": [10.56, 4.39, 0.26], "Si95": [10.64, 2.32, 8.71], "C111": [12.41, 2.89, 10.05]}}, {"charge": "−2", "unpaired_electrons": 0, "carriers": "on or beside the defect", "lowest_of_the_charges_tried_at_fermi_levels": "above 3.04 eV", "formation_energy_in_r2scan_ev": 7.01, "correction_included_in_hse06_ev": 0.98, "bonds_of_the_added_C": "N at 1.54, Si at 1.73, Si at 1.76, Si at 1.91 Å", "other_minima": [{"uncorrected_energy_over_this_in_hse06_ev": 0.15, "unpaired_electrons": 0}], "unpaired_electrons_tried_in_either_method": [0, 2], "starts": {"HSE06": 2, "r²SCAN": 26}, "largest_force_ev_per_angstrom": 0.04, "relaxed_positions_of_atoms_that_moved_over_0.15_angstrom": {"N6": [-0.04, 3.55, 9.67], "N9": [8.9, 4.74, 10.26], "N11": [2.94, 4.82, 10.37], "N22": [6.41, 4.68, 0.16], "N24": [3.1, 3.44, 8.27], "N33": [9.67, 2.77, 7.52], "N34": [3.83, 2.34, 0.3], "N36": [-0.49, 5.72, 1.13], "O45": [8.45, 7.0, 1.34], "O62": [4.74, 5.48, 7.94], "O66": [6.35, 7.64, 2.47], "Si73": [2.63, 3.14, 9.92], "Si87": [10.57, 4.42, 0.25], "Si90": [9.38, 6.48, 0.15], "C111": [12.36, 2.77, 9.91]}}]}